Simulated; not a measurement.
{"fragment": "N(CH3)2", "formula": "C2H6N", "face": "TaSi₂(10-12)", "about": "Part of a network of reactions for the thermal atomic layer deposition of TaSi2 on itself. The slab was cut from the crystal at rev-vdW-DF2's lattice (a = 4.800, c = 6.586 Å), and is 7.6 Å thick, with its lowest 52% of atoms held and Si outermost. In rev-vdW-DF2 it had the lowest surface energy of 24 endings of 6 low-index faces that aren't polar, each in its smallest cell, at chemical potentials midway between those of the film's equilibria with its two neighbouring solids. In rev-vdW-DF2's tests of this slab with Cl, CO and an adatom, a finer k-mesh than the energies' moved an energy of adsorption by up to 0.009 eV (0.6%), a wider cell (where the site was the same) by 0.01 eV (0.7%), and more held layers by 0.06 eV (3.8%), where the percentages are of those energies' mean size.", "method": "Plane-wave PAW DFT. rev-vdW-DF2 made the structures and vibrations, from starts that learned potentials proposed, and r²SCAN+rVV10, optB88-vdW and RPBE are single points on those structures. optB88-vdW is close kin to rev-vdW-DF2, so their agreement shows little, and RPBE has no dispersion, so it binds large fragments too weakly. A star marks what is adsorbed. Each fragment is alone in its cell on a clean face, where a film that grows is crowded and rough. Energies are electronic, with no zero-point energy unless they say so. The slab is Ta27Si60, with its lowest 45 atoms held, in a cell of 1.53 nm² by 22.5 Å, with a dipole correction. Its k-mesh is 2×2 shifted for structures and 3×3 shifted for energies, which are extrapolated from a Gaussian smearing of 0.2 eV. Each energy had a search for lower electronic states. rev-vdW-DF2's also tested for a magnet, and the other methods have spin only where it found one. Free molecules and solids were relaxed in rev-vdW-DF2 too, in cells and meshes of their own, and each method has one cutoff for them and the slab. Atoms count as bonded within 1.22 times the sum of their covalent radii plus 0.1 Å, and hollows of different stacking aren't told apart. Wavenumbers are with the slab held still, so by the reduced mass the stretch of a bond to one of its atoms is too low, by up to about half where that atom is much the lighter.", "search": "The learned potential PET-MAD relaxed 112 starts, which were made by docking it at random sites. It then tried 64 changes to the lowest. Another learned potential relaxed 144 more starts. DFT relaxed 2 of the proposed structures.", "known_errors": ["Against 9 binding energies of H, O and small molecules on Ru, Rh and Ir, derived from measurements, the mean absolute error was 0.33 eV (29% of the mean size) in rev-vdW-DF2, 0.49 (43%) in r²SCAN+rVV10, 0.33 (29%) in optB88-vdW and 0.29 (25%) in RPBE. In rev-vdW-DF2, all of them were too strong. RPBE's error is mostly that of NH₃ and two alkanes, which it binds too weakly or not at all. In rev-vdW-DF2, 7 differences between them of over 0.2 eV (0.61 on average) were 25% off, and 100% had the right sign. So rev-vdW-DF2 missed our pass mark (0.2 eV and 25%, with differences under 50% off and 85% right in sign). Trends between faces are barely tested. No measured case had a halogen, a precursor or a large ligand, or was on Mo or a compound.", "A random 75 early fragments were searched again, about three times as hard and from another seed. In rev-vdW-DF2 that found a state over 0.1 eV lower (3% of a mean formation energy) in 6 of them, by at most 0.8 eV. The larger ones among them had had about 50 to 65 starts on PET-MAD, where later ones have 112."], "first_starts_that_became_something_else_on_PET-MAD": {"CH3NCH2* + H*": 6}, "formation_energy_eV": {"reaction": "2 CH4(g) + NH3(g) → N(CH3)2* + 2.5 H2(g)", "rev-vdW-DF2": 0.6, "r²SCAN+rVV10": 0.73, "optB88-vdW": 0.56, "RPBE": 1.83, "range": "1.27 eV, 137% of their mean size (0.17 eV without RPBE)", "signs": "agree"}, "in_rev-vdW-DF2": {"bonded": "N to 1 Si and 1 Ta", "bonds_to_the_slab_Å": {"N5–Si(s)": [1.84], "N5–Ta(s)": [2.35]}, "own_bonds_Å": {"C1–H2": 1.1, "C1–H3": 1.1, "C1–H4": 1.1, "C1–N5": 1.48, "N5–C6": 1.49, "C6–H7": 1.1, "C6–H8": 1.1, "C6–H9": 1.1}, "bader_charge_e": -0.72, "bader_charges_e": {"C1": 0.3, "H2": 0.01, "H3": 0.01, "H4": 0.02, "N5": -1.39, "C6": 0.28, "H7": 0.02, "H8": 0.01, "H9": 0.02}, "work_function_eV": {"clean": 4.94, "with_it": 4.4}, "d_band_centre_of_the_bonded_atoms_when_clean_eV": 0.62, "largest_move_of_a_slab_atom_Å": 0.18, "wavenumbers_cm-1": "113 151 185 246 274 282 305 440 506 890 1001 1075 1092 1130 1199 1383 1409 1411 1424 1433 1442 2909 2913 2980 2981 3012 3021", "poses_and_their_eV_above_it_on_the_structures_mesh": [["N to 1 Si and 1 Ta", 0.0], ["N to 1 Si and 1 Ta", 0.19]], "structure_Å": "C1 0.00 0.00 2.06; H2 -0.41 0.82 1.45; H3 -0.77 -0.33 2.78; H4 0.88 0.38 2.61; N5 0.42 -1.14 1.20; C6 0.93 -2.20 2.11; H7 1.15 -3.12 1.55; H8 0.16 -2.44 2.87; H9 1.84 -1.85 2.61; Ta(s) 1.67 -0.60 -0.71; Si(s) -0.74 -1.84 -0.04"}, "run_times": ["a search for a fragment's poses with the learned potential PET-MAD (96 atoms): 478 s on 16 vCPUs (AMD EPYC).", "relaxations with a learned potential, and not DFT (96 atoms): 25 s on one shared H100.", "rev-vdW-DF2 relaxation of a slab, 3 runs (87 to 96 atoms): 36 to 167 s each on 16 vCPUs (AMD EPYC).", "rev-vdW-DF2 single point on a slab, with a search for lower electronic states, 3 runs (87 to 96 atoms): 24 to 1,098 s each on 16 vCPUs (AMD EPYC, Intel Xeon).", "r²SCAN+rVV10 single point on a slab, with a search for lower electronic states, 2 runs (87 to 96 atoms): 109 to 187 s each on 16 vCPUs (AMD EPYC).", "optB88-vdW single point on a slab, with a search for lower electronic states, 2 runs (87 to 96 atoms): 45 to 54 s each on 16 vCPUs (AMD EPYC).", "RPBE single point on a slab, with a search for lower electronic states, 2 runs (87 to 96 atoms): 39 to 46 s each on 16 vCPUs (AMD EPYC).", "rev-vdW-DF2 force constants of an adsorbate by finite differences in the DFT code, 2 runs (96 atoms): 689 to 925 s each on 16 vCPUs (Intel Xeon)."]}